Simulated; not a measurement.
{"formula": "Ho2(CO3)3", "space_group": "I2_13", "property": "relaxed structure and formation energy", "method": {"name": "r²SCAN", "program": "our DFT code", "known_error": "On compounds of trivalent lanthanides with 4f in the core in our tests, it missed measured volumes by 1.5% and five formation enthalpies by 0.1 eV per atom on average. Its competing phases and elements may have used any of our builds. Put on one zero, their energies agreed within 0.13 meV per atom in nine of ten, but about one magnetic run in fifty ended in another state."}, "notes": ["A learned potential took the relaxation's first steps, and DFT finished it. No distortion of lower symmetry was looked for, except any that an order of spins or orbitals brings, so the crystal may be unstable against one.", "The hull is built from a list of measured and predicted phases of these elements, in the same method. Most of those were relaxed by a learned potential and then loosely by DFT, which in a few left the potential's cell as it was.", "A label such as O1 counts that element's sites, in the structure's order.", "Our list of phases has no other structure of this formula, so none was compared.", "Ho is calculated as trivalent, with its 4f electrons held in the core, so their moment and levels are left out. Its PAW file is pslibrary's, regenerated with an added f projector that was set by agreement with VASP.", "Holding 4f in the core leaves false steps in formation energy from one lanthanide to the next. In our tests against measurement, and relative to La₂O₃, the sesquioxides in plain r²SCAN are bound too weakly by 0.4 eV for each Pr, 0.25 for Nd and 0.1 for Sm, and too strongly by up to 0.1 for Tb to Er and 0.2 for Tm. Gd's and Lu's, with 4f in the valence, are 0.15 and 0.2 too weak on that scale. The steps are smaller in alloys. The energy above the hull mostly cancels these steps. A frozen 4f shell overstates the lanthanides' contraction. In our r²SCAN tests against measured cells, insulators' volumes were typically 2% too large with Pr or Nd and 1 to 2% too small with Dy to Tm, against 0.5% too large with Y, La or Lu.", "The gap in r²SCAN is usually too narrow, but the 4f levels that are left out, above all Pr's and Tb's, can really lie inside a wide gap, and make the real one narrower still."], "structure": {"cell": {"a": 9.062}, "sites": [["Ho", "8a", 0.0286, 0.0286, 0.0286], ["C", "12b", 0.3381, 0, 0.25], ["O", "12b", 0.4796, 0, 0.25], ["O", "24c", -0.002, 0.1271, 0.2698]], "relaxed_in": "r²SCAN", "before_relaxation": {"source": "a guess, made by putting other elements into another crystal's structure, and relaxing or resizing it with learned potentials", "space_group": "I2_13", "cell": {"a": 9.127}, "sites": [["Ho", "8a", 0.0299, 0.0299, 0.0299], ["C", "12b", 0.3407, 0, 0.25], ["O", "12b", 0.4811, 0, 0.25], ["O", "24c", 0.0025, 0.1272, 0.2723]]}}, "values": {"formation_energy_eV_per_atom": -2.452, "energy_above_hull_meV_per_atom": 0, "band_gap_eV": 6.55, "gap_is_direct": false, "least_direct_gap_eV": 6.63, "density_g_per_cm3": 4.55, "volume_Å3_per_atom": 13.29, "magnetic_order_without_4f_moments": "none", "dimensions_of_bonding": 3, "is_polar": false, "nearest_neighbours_Å": {"C–O": 1.27, "Ho–O": 2.32}, "neighbours": {"Ho": "9 O (3 at 2.32, 3 at 2.38 and 3 at 2.54 Å)", "C": "3 O (2 at 1.27 and 1 at 1.28 Å)", "O1": "1 C at 1.28 Å and 2 Ho at 2.54 Å", "O2": "1 C at 1.27 Å and 2 Ho at 2.32 and 2.38 Å"}, "shortest_distances_of_other_pairs_Å": {"Ho–C": 2.81}, "lowest_mixture_of_other_formulas": [{"formula": "Ho2O2(CO3)", "space_group": "Cmcm", "share_of_atoms": 0.571, "formation_energy_eV_per_atom": -3.101, "structure_is_by_analogy": true}, {"formula": "CO2", "space_group": "Pa-3", "share_of_atoms": 0.429, "formation_energy_eV_per_atom": -1.365, "structure_is_from": "the Materials Project"}], "energy_above_that_mixture_meV_per_atom": -95}, "notes_on_the_results": {"notes": ["Through its 9 O, Ho shares edges with 3 Ho and 3 C, and corners with 3 Ho and 3 C. Through its 3 O, C shares edges with 2 Ho, and corners with 2 Ho.", "The formation energy is relative to hcp Ho (taken without spin, though weak 5d moments would lower that metal by about 20 meV per atom in r²SCAN with 4f frozen), graphite and O₂ molecules.", "The relaxed crystal is itself among the listed phases, one built by analogy.", "No moments survive from a start with parallel spins.", "The band gap is indirect, from H to a point near k = (0.33, 0, 0). The least direct gap lies at a point near k = (0.56, 0, 0). Here k is in the reciprocal axes of the conventional cell."]}, "run_times": {"relaxation_and_ground_state": ["The learned potential PET-OMat, first guess at the structure, which DFT may not use (28 atoms): 11 s on 4 vCPUs (AMD EPYC).", "Our DFT code, r²SCAN single point, 2 runs (28 atoms): 31 s (3×3×3 k-mesh, spin-polarised) and 35 s (5×5×5 k-mesh) on 4 vCPUs (Intel Xeon).", "Our DFT code, r²SCAN relaxation (28 atoms, 3×3×3 k-mesh, 6 steps): 32 s on 4 vCPUs (Intel Xeon).", "Our DFT code, r²SCAN single point with band energies, 2 runs (28 atoms, 3×3×3 k-mesh): 12 s (bands at 22 k-points) and 19 s (bands at 23 k-points) on 16 vCPUs (Intel Xeon).", "Together these used 16 vCPU-minutes."]}}